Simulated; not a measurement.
{"formula": "Sr2ZnAsP", "space_group": "Cmc2_1", "property": "lattice thermal conductivity", "of": {"temperature_K": 300}, "method": {"name": "the phonons' Boltzmann equation with three-phonon, four-phonon and isotope scattering, and wave-like tunnelling between branches, on forces from r²SCAN+rVV10", "program": "The DFT code, phono3py 4.13 and FourPhonon 1.3, with our own scripts for the force constants", "known_error": "In our test of r²SCAN near 300 K on 7 crystals with such strongly damped phonons, it was typically a factor of 1.4 from the measured value, and mostly too low."}, "notes": ["The crystal is taken as perfectly ordered, and any mixing of its elements on one kind of site, as in a solid solution, would usually lower the conductivity, and greatly if their masses differ widely.", "The conductivity is a mean over directions, for the perfect lattice as it is at 0 K, whether or not that survives to this temperature.", "The force constants were fitted to the forces in 142 randomly displaced supercells, with Born charges found by perturbation theory with r²SCAN.", "The strongest bonds set the cubic forces' share, which says little of a loosely held atom.", "The carriers' medians are weighted by the heat that each mode carries, and that of the free path needn't be the product of the other two. These medians follow whichever modes still carry the heat, so more scattering can raise them.", "The carriers' speed along a direction is only its part that way, and the figures that name no direction are of the mean.", "Branches are counted from the lowest at each wavevector.", "The phonons' mesh has 810 wavevectors, and a listed mode's share of the heat is that of all its equivalent wavevectors together. The modes nearest Γ also stand for the longer waves that the mesh misses, so their shares, and those of the lowest frequencies, depend on the mesh. The four-phonon rates are sampled at random, so the lifetime and share of a mode that is scattered mostly that way can be far off.", "Tunnelling between branches is in the conductivity, and is left out of the shares of the heat and of the medians.", "An element's sites are numbered in the order in which the structure lists them.", "Wavevectors q are in the reciprocal axes of the conventional cell. After ≡ comes the shortest equivalent one."], "caution": "Some of these results are doubtful; see the notes after them.", "values": {"conductivity_W_per_m_K": 0.97, "conductivity_by_axis_W_per_m_K": {"a": 1.4, "b": 0.53, "c": 1.0}, "isotopically_pure_conductivity_W_per_m_K": 0.97, "conductivity_in_100_nm_grains_W_per_m_K": 0.83, "conductivity_by_axis_within_one_100_nm_grain_W_per_m_K": {"a": 1.2, "b": 0.47, "c": 0.86}, "frequency_below_which_heat_is_carried_in_100_nm_grains_cm-1": {"50%": 66, "90%": 177}, "percent_of_heat_by_the_lowest_three_branches_in_100_nm_grains": 50, "lattice_thermal_diffusivity_mm2_per_s": 0.63, "isochoric_heat_capacity_MJ_per_m3_K": 1.53, "heat_carriers": {"median_free_path_nm": 5.3, "median_speed_km_per_s": 1.8, "median_lifetime_ps": 3.0, "percent_of_heat_capacity_that_carries_half_the_heat": 1.7}, "heat_carriers_along_the_best_direction": {"median_speed_km_per_s": 1.6, "median_lifetime_ps": 2.6, "percent_of_heat_capacity_that_carries_half_the_heat": 1.1}, "heat_carriers_along_the_worst_direction": {"median_speed_km_per_s": 1.7, "median_lifetime_ps": 3.9, "percent_of_heat_capacity_that_carries_half_the_heat": 0.19}, "frequency_below_which_heat_is_carried_cm-1": {"50%": 56, "90%": 160}, "percent_of_heat_by_frequency_cm-1": {"0 to 25": 25, "25 to 50": 23, "50 to 75": 16, "75 to 100": 8, "100 to 125": 8, "125 to 150": 7, "150 to 175": 4, "175 to 200": 2, "200 to 225": 1, "over 225": 5}, "percent_of_heat_by_branch": {"1": 15, "2": 30, "3": 13, "4": 3, "5": 5, "6": 4, "7 to 30": 31}, "modes_that_carry_the_most_heat": [{"branch": 2, "at": "q = (0, 0, 1/9)", "equivalent_wavevectors": 2, "frequency_cm-1": 15, "speed_km_per_s": 2.9, "lifetime_ps": 71, "percent_of_heat": 4.8}, {"branch": 1, "at": "q = (1/15, 0, 0)", "equivalent_wavevectors": 2, "frequency_cm-1": 15, "speed_km_per_s": 2.9, "lifetime_ps": 62, "percent_of_heat": 4.3}, {"branch": 2, "at": "q = (0, 1/3, 1/9)", "equivalent_wavevectors": 4, "frequency_cm-1": 25, "speed_km_per_s": 2.8, "lifetime_ps": 17, "percent_of_heat": 2.4}, {"branch": 2, "at": "q = (1/15, 0, 0)", "equivalent_wavevectors": 2, "frequency_cm-1": 15, "speed_km_per_s": 2.9, "lifetime_ps": 31, "percent_of_heat": 2.2}, {"branch": 3, "at": "q = (0, 0, 1/9)", "equivalent_wavevectors": 2, "frequency_cm-1": 19, "speed_km_per_s": 3.6, "lifetime_ps": 20, "percent_of_heat": 2.2}, {"branch": 3, "at": "q = (1/15, 0, 0)", "equivalent_wavevectors": 2, "frequency_cm-1": 26, "speed_km_per_s": 4.9, "lifetime_ps": 11, "percent_of_heat": 2.1}, {"branch": 2, "at": "q = (0, 1/3, 0)", "equivalent_wavevectors": 2, "frequency_cm-1": 20, "speed_km_per_s": 2.9, "lifetime_ps": 20, "percent_of_heat": 2.0}, {"branch": 1, "at": "q = (1/15, 0, 1/9)", "equivalent_wavevectors": 4, "frequency_cm-1": 18, "speed_km_per_s": 2.3, "lifetime_ps": 25, "percent_of_heat": 1.9}], "heat_capacity_weighted_anharmonic_linewidth_percent_of_frequency": 6.2, "that_linewidth_without_four_phonon_scattering_percent": 3.5, "cubic_forces_at_classical_thermal_displacements_percent_of_harmonic": 18, "four_phonon_percent_of_heat_carrying_phonons_scattering": 19, "tunnelling_percent_of_conductivity": 20}, "structure": {"cell": {"a": 4.272, "b": 16.475, "c": 7.34}, "sites": [["Sr", "4a", 0, 0.0316, 0], ["Sr", "4a", 0, 0.2026, 0.3164], ["Zn", "4a", 0, 0.4063, 0.1376], ["As", "4a", 0, 0.1667, 0.7267], ["P", "4a", 0, 0.4394, 0.7967]], "relaxed_in": "r²SCAN+rVV10", "starting_structure": "a calculated one from the Open Quantum Materials Database"}, "ground_state": {"method": "r²SCAN+rVV10", "program": "dft", "energy_above_hull_meV_per_atom": 9, "magnetic_order": "none"}, "notes_on_the_results": {"notes": ["The conductivity would be 36% higher without four-phonon scattering, and unchanged in the relaxation-time approximation.", "Our own correction for the longest sound waves, which phono3py's mesh samples poorly, gives 9% of the conductivity.", "The grains' walls are taken to scatter every phonon. The conductivity in grains includes 0.19 W/(m K) of tunnelling, which was calculated again with the walls' scattering added to the modes' widths. The values by axis within one grain include tunnelling.", "Tunnelling isn't calculated again for the mean values without four-phonon scattering and with one isotope of each element, but is held at 0.19 W/(m K).", "By the fitted force constants, the lowest optical mode at Γ is 58 cm⁻¹, with 86% of its kinetic energy on Zn; and the lowest mode of the waves that double the cell, at q = (1, 0, 1/2) ≡ (0, 1, 1/2), is 37 cm⁻¹, with 54% of its kinetic energy on Sr (39% on Sr2 and 15% on Sr1), 26% on As and 17% on Zn. Under 40 cm⁻¹ the fit can be off by tens of cm⁻¹, and can hide a weak instability. A mode can be low because its atoms are heavy, so these shares needn't show which atom is held most loosely.", "At 300 K its phonons are strongly damped. Heat then also shifts their frequencies, which is left out, and can change the value by a third or more.", "A separate calculation of its harmonic spectrum, by frozen waves, found no imaginary mode at its own wavevectors.", "The remaining notes are on the crystal's structure and ground state.", "Another structure of this formula, one from OQMD in space group Cmc2_1 too but with its atoms arranged differently, lies 9 meV per atom below the crystal.", "At its size, the gap in r²SCAN+rVV10 is typically 20 to 40% too narrow, by our tests, and can be under half the real one."]}, "run_times": {"this_property": ["Drawing of randomly displaced supercells: 1 s on 4 vCPUs (AMD EPYC).", "r²SCAN+rVV10 single point, 144 runs: from 5 s (30 atoms, 8 k-points) to 44 s (50 atoms, 8 k-points) on 16 vCPUs, summing to 35 min.", "r²SCAN+rVV10 single point, 2 runs (40 atoms, 4 k-points): 28 s each on 4 vCPUs (Intel Xeon).", "r²SCAN DFPT permittivity and Born charges with their ground state (10 atoms, 120 k-points, 540-point k-mesh for the density and further k-points of its own for the field's response): 72 s on 16 vCPUs (AMD EPYC).", "phono3py and FourPhonon, phonon Boltzmann transport with three-phonon scattering and randomly sampled four-phonon processes, after a fit of force constants to given forces (10 atoms, 810 three-phonon q-points): 5.1 min on 16 vCPUs (AMD EPYC).", "Together these used 11 vCPU-hours."]}}